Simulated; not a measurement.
{"formula": "Ba2SrTc2N6", "space_group": "C2/m", "property": "orbital make-up of the electronic states", "method": {"name": "r²SCAN, with Löwdin's projections of the states", "program": "our DFT code", "known_error": "In our tests on 61 crystals, our DFT code and VASP agreed within 0.05 eV on a centre and 1 point on a share nine times in ten, but another choice of orbitals often changes a share by 10 to 60% of itself, and typically moves a centre by 0.1 eV, or by 0.3 for an early metal's d and 0.7 for a metal's p."}, "notes": ["Our DFT code projects the states on free atoms' orbitals, made orthogonal by Löwdin's method, and our own script averages over energy, so counts and shares are approximate.", "A shell's centre is the mean energy of the middle 80% of its filled states, over all its element's atoms, and its marks are the means around their 10% and 90% points. Its count includes its share of the bonds, so a formally empty shell has one too.", "What a shell has below the lowest energy that is counted, as in the 2s bands of N, O and F, is left out, so its count can be short.", "Energies are from the valence-band top, and states are counted down to −12 eV, or −17 for Ba 5p. A shell may have gaps between its marks, so its centre is a mean and needn't be a level. Weight in a distant band can pull a mark far out, and the centre too.", "The shares of the highest filled and the lowest empty state are means over any states that are degenerate with them. Those within 0.3 eV can differ, since a flatter band nearby can outweigh that state.", "The rest of the states lies in shells that aren't named, such as most elements' outer s, or in no orbital, as between the atoms. Most metals' empty p shells aren't projected on, so their neighbours' counts and shares take in part of that weight.", "The empty d shells of Ba and Sr are projected on for the shares, and not for the counts.", "The d shells of Ba and Sr are wide enough to take in part of the neighbours' states, so their weight in the filled states can be too high.", "These states are calculated without spin–orbit coupling, which would split Ba 5p.", "The remaining notes are on the crystal's structure and ground state.", "The gap in r²SCAN is typically 20 to 30% too narrow, by our tests."], "structure": {"cell": {"a": 10.874, "b": 6.229, "c": 7.314, "beta": 121.73}, "sites": [["Ba", "4i", 0.2104, 0, 0.6908], ["Sr", "2a", 0, 0, 0], ["Tc", "4i", 0.4696, 0, 0.3001], ["N", "4i", 0.2805, 0, 0.1335], ["N", "8j", 0.0599, 0.2657, 0.3004]], "relaxed_in": "r²SCAN", "starting_structure": "a calculated one from the Alexandria database"}, "values": {"filled_shells": {"Ba 5p": {"electrons_per_atom": 6.0, "centre_eV": -11.84, "lower_mark_eV": -13.0, "upper_mark_eV": -11.5}, "Tc 4d": {"electrons_per_atom": 4.9, "centre_eV": -3.67, "lower_mark_eV": -4.4, "upper_mark_eV": -2.4}, "N 2p": {"electrons_per_atom": 4.2, "centre_eV": -1.98, "lower_mark_eV": -4.1, "upper_mark_eV": -0.4}}, "shares_within_0.3_eV_of_the_valence_band_top_percent": {"N 2p": 92, "Ba 5d": 3, "Sr 4d": 2, "Tc 4d": 1, "the rest": 3}, "shares_within_0.3_eV_of_the_conduction_band_bottom_percent": {"N 2p": 43, "Tc 4d": 39, "Ba 5d": 9, "Sr 4d": 5, "the rest": 4}, "shares_of_the_highest_filled_state_percent": {"N 2p": 94, "Ba 5d": 2, "Tc 4d": 1, "the rest": 3}, "shares_of_the_lowest_empty_state_percent": {"Tc 4d": 39, "N 2p": 39, "Ba 5d": 8, "Sr 4d": 8, "the rest": 6}}, "ground_state": {"method": "r²SCAN", "program": "our DFT code", "energy_above_hull_meV_per_atom": 8, "magnetic_order": "none"}, "notes_on_the_results": {"notes": ["The highest energy at which Ba 5p holds most of the states is −11.37 eV, and the next band begins 6.80 eV above that."]}, "run_times": {"this_property": ["Our DFT code, r²SCAN single point with density of states, 2 runs (11 atoms, 5×5×5 k-mesh, 11×11×11 k-mesh for the density of states): 32 to 41 s each on 16 vCPUs (Intel Xeon).", "Of these, the runs added for the analysis of the shells (methods run: r²SCAN) used 11 vCPU-minutes.", "Of these, the runs added for the analysis of the band edges (methods run: r²SCAN) used 8.5 vCPU-minutes.", "A calculation may also rest on runs that weren't added for it."]}}